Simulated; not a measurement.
{"formula": "K2Ce(NO3)6", "space_group": "P2_1/c", "property": "refractive index and optical absorption", "method": {"name": "r²SCAN by independent particles, moved to HSE06's gap, without excitons, local fields, phonons or spin–orbit coupling", "program": "dft", "known_error": "In our tests on 54 crystals with direct gaps over 1.2 eV, it missed the refractive index measured below the gap by 3% on average, while Abbe numbers were about a quarter too high, and absorption near the edge was often only half the measured."}, "notes": ["r²SCAN misplaces the f levels of Ce, so the transitions from or to them are unreliable.", "The onsets share the error of HSE06's gap. In our three tests on gaps that end in an empty f level, HSE06 without spin–orbit coupling lay 0 to 1.1 eV above the measured optical gap.", "Coordinates of k are in the reciprocal axes of the conventional cell.", "The remaining notes are on the crystal's structure and ground state.", "The gap in r²SCAN is typically 20 to 30% too narrow, by our tests."], "caution": "Some of these results are doubtful; see the notes after them.", "structure": {"cell": {"a": 8.348, "b": 6.717, "c": 14.871, "beta": 122.29}, "sites": [["K", "4e", 0.3882, 0.2174, 0.3407], ["Ce", "2a", 0, 0, 0], ["N", "4e", 0.1042, 0.7163, 0.8872], ["N", "4e", 0.221, 0.7316, 0.1864], ["N", "4e", 0.3319, 0.2442, 0.0479], ["O", "4e", 0.0171, 0.1449, 0.1604], ["O", "4e", 0.0453, 0.715, 0.122], ["O", "4e", 0.1493, 0.6054, 0.8406], ["O", "4e", 0.1729, 0.7044, 0.9865], ["O", "4e", 0.2418, 0.224, 0.5928], ["O", "4e", 0.2886, 0.0855, 0.9927], ["O", "4e", 0.2976, 0.6133, 0.6748], ["O", "4e", 0.3145, 0.6087, 0.2547], ["O", "4e", 0.4517, 0.1428, 0.5549]], "relaxed_in": "r²SCAN", "starting_structure": "a measured one from the Crystallography Open Database"}, "values": {"refractive_index_at_long_wavelengths": 1.77, "electronic_permittivity": 3.12, "refractive_index_at_589_nm": 1.84, "refractive_index_at_589_nm_by_polarisation": {"at 57° from c": 1.81, "at 25° from a": 1.85, "along b": 1.87}, "birefringence_at_long_wavelengths": 0.045, "birefringence_at_589_nm": 0.057, "abbe_number": 10, "onset_of_direct_absorption_at_1_per_μm_eV": 3.23, "onset_above_band_gap_eV": 0.02, "onset_of_direct_absorption_at_10_per_μm_eV": 3.42, "direct_absorption_at_589_nm_per_μm": 0, "efficiency_of_an_ideal_solar_cell_0.5_μm_thick_by_direct_absorption_percent": 2.6}, "measured": ["Measured on K2Ce(NO3)6 (phase not stated): refractive index 1.717 (at 589 nm, greatest principal value).", "Measured on K2Ce(NO3)6 (phase not stated): refractive index 1.681 (at 589 nm, middle principal value)."], "ground_state": {"method": "r²SCAN", "program": "dft", "energy_above_hull_meV_per_atom": 0, "magnetic_order": "none"}, "notes_on_the_results": {"notes": ["Every transition is moved up by 1.29 eV, which makes the least direct gap 3.22 eV, as in HSE06. That is also its band gap, to within 0.02 eV.", "The transition across r²SCAN's least direct gap, at a point near k = (0, 0.4, 0), is weak: its Kane energy 2|p|²/m is 0.01 eV, as a mean over polarisations. Several states lie at each end, and the Kane energy is summed over those at one end. No transition at that point up to 3.0 eV higher has a mean Kane energy of 1 eV.", "The polarisations' onsets lie close together: their spread, from where one reaches 1 per μm to where all do, is 0.05 eV.", "Up to 10 eV, the mean ε₂, smoothed by 0.1 eV, has 5 peaks, of which the lowest in energy and the most prominent are 4.8 at 3.5 eV, 1.9 at 5.9 eV, 7.2 at 6.9 eV and 1.5 at 9.4 eV.", "Spin–orbit coupling, which is left out, narrows the least direct gap by 0.15 eV, and may move the onsets by as much."]}, "run_times": {"this_property": ["HSE06 single point with band energies (54 atoms, 18 k-points, bands at 7 k-points): 8.4 min on 32 vCPUs (AMD EPYC).", "r²SCAN single point with independent-particle optics (54 atoms, 32 k-points, 16-point k-mesh for the optics, 346 bands, k·p interpolation between the k-points): 57 s on 16 vCPUs (AMD EPYC).", "r²SCAN single point with independent-particle optics (54 atoms, 32 k-points, 1 k-point for the optics, 99 empty bands): 75 s on 16 vCPUs (AMD EPYC).", "Together these used 5.1 vCPU-hours."]}}